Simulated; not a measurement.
{"formula": "TlSn2SbO8", "space_group": "Cmmm", "property": "Bader charges", "method": {"name": "r²SCAN, with Bader's analysis of the density", "program": "our DFT code", "known_error": "In our tests on over 100 crystals, our DFT code's and VASP's mean charges of an element differed by 0.01 e in the median, and by about 0.3 e at most, in perchlorates, where our DFT code's match a calculation with all the electrons."}, "notes": ["Sites are numbered by element in the order of the structure's list, and are given only where an element's atoms differ by 0.05 e or more.", "A Bader charge is not an oxidation state: in a salt it's usually smaller, and in an alloy it also counts how the atoms share the space.", "Our own script averages the atoms' charges, and gives any maximum of the density on a bond between two like atoms of a non-metal or metalloid to those atoms.", "The values leave out spin–orbit coupling.", "The remaining notes are on the crystal's structure and ground state.", "The gap of an oxide of Zn, Cd, In or tetravalent Sn in r²SCAN is often half the real one."], "values": {"mean_charges_e": {"Tl": 1.75, "Sn": 2.61, "Sb": 3.11, "O": -1.26}, "charges_of_unlike_sites_e": {"O1": -1.23, "O2": -1.3, "O3": -1.26}, "mean_basin_volumes_Å3": {"Tl": 14.8, "Sn": 10.2, "Sb": 8.9, "O": 13.2}}, "structure": {"cell": {"a": 6.75, "b": 6.786, "c": 6.541}, "sites": [["Tl", "2a", 0, 0, 0], ["Sn", "4l", 0, 0.5, 0.253], ["Sb", "2d", 0, 0, 0.5], ["O", "4i", 0, 0.3179, 0], ["O", "4j", 0, 0.2997, 0.5], ["O", "8o", 0.197, 0, 0.2774]], "relaxed_in": "r²SCAN", "starting_structure": "a calculated one from the Alexandria database"}, "ground_state": {"method": "r²SCAN", "program": "our DFT code", "energy_above_hull_meV_per_atom": 27, "magnetic_order": "none"}, "run_times": {"this_property": ["Our DFT code, r²SCAN single point with Bader charges (12 atoms, 256 k-points): 28 s on 4 vCPUs (Intel Xeon)."]}}